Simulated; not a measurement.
{"formula": "ZnGa2Al", "space_group": "P4/mmm", "property": "plasma frequency and Fermi velocity", "method": {"name": "r²SCAN", "program": "The DFT code and BoltzTraP2 26.3.1", "known_error": "In our tests on 28 metals, its plasma frequencies missed the measured ones by 13% in the median and were mostly too high, most of all in the magnets Fe and FeSn, at 1.7 and 2.6 times the measured."}, "notes": ["BoltzTraP2 interpolated the bands from 4908 irreducible k-points. The sums over the Fermi surface are at 300 K, without spin–orbit coupling. The plasma frequency is Drude's, unscreened. All electrons are taken to have one mean free path λ, which isn't calculated. Correlations that make electrons heavier are left out."], "values": {"plasma_frequency_eV": 11.69, "rms_fermi_velocity_1e5_m_per_s": 16.0, "resistivity_times_mean_free_path_1e-16_ohm_m2": 6.03, "lowest_plasma_frequency_eV": 10.91, "highest_plasma_frequency_eV": 12.07, "resistivity_times_mean_free_path_along_best_axis_1e-16_ohm_m2": 5.69, "resistivity_times_mean_free_path_along_worst_axis_1e-16_ohm_m2": 6.85}, "structure": {"cell": {"a": 2.878, "c": 7.84}, "sites": [["Zn", "1a", 0, 0, 0], ["Ga", "2h", 0.5, 0.5, 0.2469], ["Al", "1b", 0, 0, 0.5]], "relaxed_in": "r²SCAN", "starting_structure": "a calculated one from the Alexandria database"}, "ground_state": {"method": "r²SCAN", "program": "dft", "energy_above_hull_meV_per_atom": 101, "magnetic_order": "none"}, "notes_on_the_results": {"notes": ["The plasma frequency is 12.07 eV in the ab plane and 10.91 along c, with a root mean square of 11.69. On their own k-mesh, these sums have 0.33 states per eV and atom at the Fermi level.", "The resistivity times λ is 5.69 × 10⁻¹⁶ Ω m² in the ab plane and 6.85 along c, with a harmonic mean of 6.03."]}, "run_times": {"this_property": ["r²SCAN single point with band energies, 7 runs (4 atoms, 726 k-points): from 6 s to 9 s (both of those: bands at 320 k-points) on 4 vCPUs (AMD EPYC), summing to 56 s.", "r²SCAN single point with band energies, 3 runs (4 atoms, 726 k-points): from 6 s (bands at 1,836 k-points) to 10 s (bands at 2,454 k-points) on 16 vCPUs (AMD EPYC), summing to 24 s.", "BoltzTraP2, band interpolation and Boltzmann transport, 4 runs (4 atoms, 5 bands): from 10 s (115 irreducible k-points) to 25 s (1,836 irreducible k-points) on 4 vCPUs, summing to 59 s.", "BoltzTraP2, band interpolation and Boltzmann transport (4 atoms, 5 bands, 4,908 irreducible k-points): 2.0 min on 32 vCPUs (AMD EPYC).", "Together these used 80 vCPU-minutes."]}}